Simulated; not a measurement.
{"formula": "BaAgSF", "space_group": "P4/nmm", "property": "point defect", "of": {"defect": "Ag vacancy"}, "method": {"name": "HSE06 supercell at one k-point, with the atoms held where r²SCAN left them after a search in PBEsol, and corrected for its size", "program": "VASP 6.6.1, with our DFT code for the band gap and the permittivities, and pydefect 0.10.1 for the correction"}, "notes": ["Charges from +1 to −1 were calculated, in a supercell of 48 atoms whose images lie 9.5 Å apart. There, at one mean-value k-point, away from Γ, VASP relaxed six defect structures with PBEsol, and then, with r²SCAN, the best at each charge that the defect held. A relaxation stops, often at its first step in the second functional, once it is predicted to gain under 4 meV more in the first or 8 meV in the second, and that gain is counted. One that runs out of steps may have up to 50 meV left. The size correction (after Kumagai and Oba) uses a static permittivity of 12.3 to 17.7 by axis.", "The remaining notes are on the crystal's structure and ground state.", "r²SCAN puts Cu's and Ag's filled d levels too high, so such a compound's gap is typically 0.6 to 1.1 eV too narrow, and can close."], "caution": "Some of these results are doubtful; see the notes after them.", "structure": {"origin_choice": 2, "cell": {"a": 4.245, "c": 9.37}, "sites": [["Ag", "2a", 0.75, 0.25, 0], ["Ba", "2c", 0.25, 0.25, 0.3339], ["S", "2c", 0.25, 0.25, 0.8239], ["F", "2b", 0.75, 0.25, 0.5]], "relaxed_in": "r²SCAN", "starting_structure": "a calculated one from the Materials Project"}, "values": {"host_band_gap_eV": 2.52, "stable_charges": [0, -1], "transition_levels": [{"charges": "0/-1", "above_valence_band_eV": 0.07, "below_conduction_band_eV": 2.45, "kind": "shallow acceptor"}]}, "ground_state": {"method": "r²SCAN", "program": "our DFT code", "energy_above_hull_meV_per_atom": 0, "magnetic_order": "none"}, "notes_on_the_results": {"notes": ["VASP then ran HSE06 on two of the defect's structures and on the perfect cell, with the atoms held. Those are the states that were stable in r²SCAN or might become so, and the hybrid hasn't tested any other charge. The valence-band top is the perfect cell's highest level, moved by r²SCAN's step from its k-point to the true top, and the gap of 2.5 eV is HSE06's by our DFT code.", "As the Fermi level rises through the gap, the defect's charge goes from 0 to −1. (0/−1) is shallow: no deeper state of its hole was found, and a hydrogen-like model with a calculated band mass of 1.3 free-electron masses binds it by roughly 0.074 eV. No positive state was found to be stable in the gap.", "Counting from the valence-band top, the study from r²SCAN's energies, in the same gap, has (0/−1) shallow, about 0.074 eV from the valence-band top by a hydrogen-like model.", "At a charge of −1, its 4 nearest S (at first 2.69 Å away) move about 0.05 Å outwards, and its 4 nearest Ag (at first 3.00 Å away) move about 0.2 Å inwards.", "In HSE06 some of the charge is in a band at a charge of 0, so that state is left out.", "These further numbers aren't settled. A state at a charge of 0 isn't counted, since some of the charge is in a band. If it is counted, then by HSE06's own states, at 0 and −1, (0/−1) lies 0.19 eV above the valence-band top. The energy of so spread a hole depends on the cell. At its one k-point, the perfect crystal's highest filled level lies 0.15 eV below the valence-band top, and the hole gains up to 0.13 eV by exchange with itself.", "A shallow level's depth isn't the hybrid's own, since the model takes its mass and permittivity from the study in r²SCAN. HSE06 often makes so wide a gap too narrow, by a few tenths of an eV or, in the widest, by over 2 eV, so levels may lie further from one edge or both than is given, and one just inside the true gap may be missed."], "on_the_method": {"known_error": "This sort of defect wasn't checked systematically, but donors' levels deeper than 0.1 eV were 0.3 eV from measured ones on average, and anion vacancies' 0.5 eV."}}, "run_times": {"this_property": ["Our DFT code, r²SCAN single point (8 atoms, 64 k-points): 4 s on 4 vCPUs (Intel Xeon 6975P-C).", "Our DFT code, HSE06 single point (8 atoms, 64 k-points): 10 s on 16 vCPUs (AMD EPYC).", "Our DFT code, r²SCAN single point with band energies (8 atoms, 147 k-points, bands at 4 k-points): 12 s on 4 vCPUs (Intel Xeon Platinum 8259CL).", "Our DFT code, r²SCAN DFPT Γ-point phonons, permittivity and Born charges with their ground state (8 atoms, 100 k-points, further k-points of its own for the field's response): 27 s on 16 vCPUs (AMD EPYC).", "pydefect, finite-size charge corrections, 6 runs: 2 to 4 s each on 4 vCPUs, summing to 17 s.", "Its runs, timed or not, include those on the perfect crystal, and the semilocal search for the defect's structures."]}}